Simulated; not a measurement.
{"formula": "AgPd2O4", "space_group": "C2/m", "property": "altermagnetism and spin splitting", "method": {"name": "r²SCAN", "program": "dft", "known_error": "Its classing of a given order agreed with a second analysis for all 137 antiferromagnets in our tests, so it is as sure as the calculated order and structure."}, "notes": ["These values belong to the calculated collinear order, which may well not be the real one, and another order would have others.", "The remaining notes are on the crystal's structure and ground state.", "Without a U, r²SCAN can turn an insulating oxide or halide with moments into a metal.", "r²SCAN can give a metal moments that are too large, or that the real one lacks, and can choose the wrong order."], "caution": "The crystal's structure or ground state is in some doubt; see the notes after the results.", "structure": {"cell": {"a": 12.267, "b": 3.066, "c": 5.449, "beta": 68.51}, "sites": [["Ag", "2b", 0, 0.5, 0], ["Pd", "4i", 0.2565, 0, 0.7488], ["O", "4i", 0.1582, 0, 0.1516], ["O", "4i", 0.3356, 0, 0.3339]], "relaxed_in": "r²SCAN", "starting_structure": "a calculated one from the Alexandria database"}, "values": {"is_altermagnet": false, "largest_spin_moment_within_a_sphere_μB": 0.25}, "ground_state": {"method": "r²SCAN", "program": "dft", "energy_above_hull_meV_per_atom": 123, "magnetic_order": "antiferromagnetic"}, "notes_on_the_results": {"notes": ["In the calculated order, spins are parallel out to 5.45 Å, and opposed in all of the Pd–Pd pairs at 5.58 Å and in all at 5.87 Å. The real crystal's pattern can be another.", "It isn't an altermagnet, since a translation takes one spin's atoms to the other's, which makes the two spins' bands the same at every k-point. None of the orders that were searched is one.", "The remaining notes are on the crystal's structure and ground state.", "The crystal's relaxation moved far from the starting structure."]}}